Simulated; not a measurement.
{"material": "amorphous As₈Se₆₄Te₂₈", "family": "selector and phase-change alloys", "design": {"base": "Se", "second": "Te", "second_percent": 28, "third": "As", "third_percent": 8, "fourth": null, "fourth_percent": 0}, "nominal_atomic_percent": {"As": 8.0, "Se": 64.0, "Te": 28.0}, "method": "One cell of this glass, which learned potentials quenched from the melt and DFT then relaxed. One cell's values scatter about the glass's. The melts were cooled under a load, which was chosen to bring six trial glasses near their measured densities. So fast a quench leaves more disorder than a real glass has, and the composition may really crystallise or unmix. VASP then calculated the cells in r²SCAN+rVV10 at one k-point, without spin. A cell counts as relaxed if no force is over 0.15 eV/Å. A learned potential proposes how the ions follow a strain or a field, and directions in which it slides are pinned. That can leave one cell's modulus a fifth too high. The moduli are Voigt's averages, an upper bound. Neighbours are counted within 0.4 Å of the sum of their covalent radii but not across four-membered rings, and their means are over the atoms. The mean bond length averages each kind of bond's median. The formation energy is from the elements' crystals and molecules, whose runs had their own cutoff and k-meshes, with no correction. The electrons' responses are plain r²SCAN's. The spectrum is of independent electrons on a finer mesh, with the empty bands raised by HSE06's shift. Tauc's line is fitted where α is 100,000 to 400,000 per cm. The index is at 1550 nm, from that spectrum alone. The index leaves out the defects' absorption, below the Tauc gap or under 0.25 eV in r²SCAN. A nearly gapless cell's index can be a fifth from the others'.", "check_against_measurements": {"summary": "Against measurements on chalcogenide films and glasses, this method's mean error, and its root-mean-square error in a change, were: density 3% low and 4% (32 cases, and 1 with no value); Young's modulus 14% low and 20% (32 cases); index 7% high and 11% (18 cases); dielectric constant κ 4% high and 24% (8 cases, and 2 with no value); Tauc gap 22% low and 29% (27 cases). Over amorphous materials of all sorts, they were 1% high and 2% for 50 bond lengths, and 1% high and 13% for 53 coordination numbers. Between like materials the Tauc gap did no better than predicting no change. There were too few cases to judge dielectric constant κ. No formation energy or thermal conductivity was compared.", "properties": {"density": {"bar": "met", "least_change_taken_as_resolved": "10%"}, "Young's modulus": {"bar": "missed, with an error in a change of 20%, against a bar of 13% and 44% for predicting no change", "least_change_taken_as_resolved": "22%"}, "refractive index": {"bar": "missed, with an error in a change of 11%, against a bar of 3.5% and 22% for predicting no change", "least_change_taken_as_resolved": "13%"}, "mean bond length": {"bar": "missed, with an error in a change of 2.7% among films, against a bar of 2% and 22% for predicting no change", "least_change_taken_as_resolved": "4%"}, "mean coordination number": {"bar": "missed, with an error in a change of 13% (15% among films), against a bar of 10% and 69% for predicting no change", "least_change_taken_as_resolved": "17%"}}, "failed": {"Tauc gap, between like materials": "an error in a change of 29%, against a bar of 9% and 24% for predicting no change"}}, "atoms_in_the_cell": {"As": 8, "Se": 64, "Te": 28}, "density_g_per_cm3": 4.762, "youngs_modulus_gpa": 13.509, "mean_coordination": 2.18, "mean_bond_length_angstrom": 2.513, "formation_energy_ev_per_atom": 0.072, "bulk_modulus_gpa": 13.248, "shear_modulus_gpa": 5.078, "failures": [], "structure_from_the_learned_potential": {"cubic_cell_side_angstrom": 14.643, "positions_angstrom": {"As": [[12.965, 12.57, 4.088], [2.992, 7.137, 0.438], [11.684, 3.807, 1.655], [12.798, 12.17, 9.257], [3.343, 8.681, 10.153], [8.61, 1.172, 5.373], [12.764, 9.436, 0.608], [5.734, 9.263, 12.694]], "Se": [[13.483, 6.057, 11.209], [0.038, 9.968, 9.505], [6.124, 4.853, 6.99], [3.425, 10.406, 0.671], [1.111, 7.86, 9.653], [1.933, 14.153, 14.612], [7.804, 14.276, 8.469], [0.487, 12.691, 5.064], [7.818, 7.989, 2.784], [12.231, 11.355, 6.969], [10.021, 4.475, 12.508], [11.876, 14.38, 8.918], [2.12, 7.771, 3.708], [8.056, 3.182, 4.122], [4.083, 11.206, 4.379], [4.39, 2.555, 11.713], [7.819, 1.51, 0.008], [6.188, 11.498, 11.68], [4.977, 6.571, 13.853], [2.432, 5.294, 10.612], [5.566, 1.124, 0.481], [12.395, 7.131, 14.505], [5.091, 10.385, 2.356], [2.925, 10.951, 9.424], [13.182, 9.926, 12.9], [11.293, 6.281, 1.795], [0.329, 5.738, 6.049], [2.422, 4.768, 0.447], [2.576, 14.528, 9.562], [6.769, 1.128, 6.945], [3.382, 1.461, 6.238], [7.05, 13.811, 3.593], [10.154, 7.704, 5.802], [14.016, 0.691, 8.994], [10.425, 7.267, 10.717], [13.51, 3.945, 0.079], [11.414, 13.271, 12.793], [14.396, 0.739, 11.364], [9.292, 12.998, 7.204], [7.217, 9.931, 14.464], [9.474, 4.225, 7.536], [12.616, 0.263, 4.591], [8.056, 9.588, 8.635], [13.759, 12.786, 1.768], [8.855, 12.963, 12.986], [10.815, 0.731, 3.101], [14.068, 13.183, 11.982], [7.887, 7.532, 5.078], [1.501, 7.472, 13.207], [4.634, 7.627, 8.472], [4.756, 9.671, 5.966], [7.467, 8.13, 11.465], [0.423, 4.395, 11.525], [8.092, 0.438, 12.521], [2.738, 4.068, 8.634], [5.603, 5.149, 1.133], [10.909, 11.263, 10.472], [10.344, 2.19, 6.787], [10.51, 10.126, 0.894], [3.328, 14.047, 7.389], [0.743, 9.486, 2.972], [1.301, 1.74, 5.167], [12.893, 3.44, 3.681], [8.691, 12.185, 3.355]], "Te": [[10.627, 9.095, 9.022], [5.622, 13.342, 1.394], [1.09, 10.008, 13.043], [10.961, 5.281, 5.479], [13.384, 6.114, 3.942], [5.429, 11.421, 9.261], [8.022, 5.821, 1.422], [11.288, 1.07, 13.567], [13.776, 1.432, 0.362], [5.217, 3.39, 9.097], [13.056, 9.144, 4.042], [10.486, 13.233, 1.766], [11.492, 2.795, 11.26], [5.619, 2.896, 3.477], [4.38, 4.855, 5.17], [6.492, 5.705, 10.356], [3.685, 12.581, 13.68], [1.896, 1.463, 2.638], [12.056, 5.267, 9.126], [4.67, 0.136, 11.086], [9.353, 8.874, 13.399], [7.49, 3.911, 12.283], [1.564, 13.107, 2.604], [14.028, 3.922, 7.55], [2.885, 7.861, 6.315], [1.932, 4.399, 2.923], [13.995, 9.47, 6.943], [8.245, 10.793, 6.371]]}}, "structure_relaxed_by_dft": {"cubic_cell_side_angstrom": 14.763, "positions_angstrom": {"As": [[13.238, 12.733, 4.15], [2.94, 7.341, 0.489], [11.886, 3.881, 1.522], [12.879, 12.325, 9.149], [3.368, 8.67, 10.255], [8.922, 1.558, 5.563], [12.866, 9.342, 0.371], [5.704, 9.337, 12.883]], "Se": [[13.435, 5.967, 10.977], [0.048, 10.042, 9.52], [6.402, 5.111, 7.343], [3.246, 10.643, 0.909], [1.042, 7.921, 9.837], [2.152, 14.559, 0.26], [7.66, 14.448, 8.046], [0.589, 12.931, 5.267], [7.81, 8.099, 2.638], [12.381, 11.418, 6.916], [10.224, 4.353, 12.612], [11.966, 14.538, 8.76], [1.803, 7.851, 3.859], [8.38, 3.178, 3.851], [4.124, 11.319, 4.527], [4.329, 2.165, 11.924], [8.198, 1.376, 0.279], [6.212, 11.532, 11.854], [4.745, 6.419, 13.931], [2.387, 5.314, 10.675], [6.003, 1.067, 1.049], [12.484, 7.084, 14.319], [4.999, 10.396, 2.496], [2.97, 10.953, 9.578], [13.313, 10.001, 12.851], [11.486, 6.359, 1.603], [0.055, 5.917, 6.272], [1.841, 5.224, 0.953], [2.576, 14.334, 9.572], [6.692, 0.903, 6.234], [3.462, 1.629, 6.551], [7.588, 13.392, 3.793], [10.259, 7.971, 5.566], [14.112, 0.698, 8.846], [10.581, 7.487, 10.804], [13.536, 3.98, 14.506], [11.587, 13.305, 12.76], [14.473, 0.87, 11.249], [9.316, 13.083, 7.112], [7.249, 9.83, 14.653], [8.772, 5.08, 7.12], [12.474, 0.189, 4.74], [8.067, 9.68, 8.66], [14.161, 13.046, 1.907], [9.032, 12.96, 13.193], [10.895, 0.44, 2.968], [14.297, 13.451, 11.983], [7.981, 7.694, 4.961], [1.634, 7.655, 13.224], [4.552, 7.607, 8.49], [4.633, 9.731, 6.127], [7.334, 8.246, 11.451], [0.351, 4.418, 11.494], [8.177, 0.315, 12.887], [2.907, 3.887, 8.833], [5.6, 5.15, 1.024], [11.003, 11.39, 10.384], [9.437, 2.901, 7.586], [10.619, 10.009, 0.74], [3.567, 14.216, 7.45], [0.489, 9.65, 3.072], [1.367, 1.85, 5.499], [13.217, 3.515, 3.46], [9.071, 11.73, 3.157]], "Te": [[10.655, 9.18, 9.015], [5.953, 13.349, 1.726], [1.069, 10.162, 13.164], [11.032, 5.535, 4.951], [13.538, 6.216, 3.944], [5.486, 11.339, 9.419], [7.999, 5.94, 1.3], [11.414, 0.934, 13.655], [14.049, 1.492, 14.578], [5.191, 3.083, 9.704], [12.947, 9.207, 4.121], [10.907, 12.985, 1.71], [11.513, 2.55, 11.295], [5.831, 3.042, 3.74], [5.126, 5.384, 5.075], [6.555, 5.731, 10.793], [3.703, 12.745, 14.121], [2.057, 1.625, 3.032], [12.025, 4.909, 9.042], [4.564, 14.487, 11.197], [9.342, 8.924, 13.29], [7.689, 4.088, 12.709], [1.728, 13.532, 2.911], [14.014, 3.825, 7.487], [2.727, 7.958, 6.492], [2.517, 4.873, 3.379], [13.893, 9.325, 7.112], [8.329, 10.826, 6.398]]}}, "run_times": ["melt and quench on a learned NEP in LAMMPS, and an anneal on PET-MAD-S 1.6, 6 runs (100 atoms): 993 to 1,330 s each on 4 vCPUs (AMD EPYC).", "r²SCAN+rVV10 relaxation in VASP, 6 runs (100 atoms): 1,251 to 3,850 s each on 16 vCPUs (AMD EPYC, Intel Xeon).", "r²SCAN response to a field in VASP, 3 runs (100 atoms): 1,347 to 4,641 s each on 16 vCPUs (AMD EPYC, Intel Xeon).", "r²SCAN+rVV10 force constants in VASP, 2 runs (100 atoms): 668 to 1,861 s each on 16 vCPUs (AMD EPYC, Intel Xeon).", "r²SCAN+rVV10 elastic constants in VASP, 6 runs (100 atoms): 1,177 to 2,296 s each on 16 vCPUs (AMD EPYC, Intel Xeon).", "HSE06 levels in VASP, 4 runs (100 atoms): 193 to 360 s each on 16 vCPUs (AMD EPYC).", "r²SCAN optical spectrum in VASP, 4 runs (100 atoms): 419 to 1,441 s each on 16 vCPUs (AMD EPYC, Intel Xeon).", "r²SCAN+rVV10 force constants in VASP, with no result: 606 s on 16 vCPUs (Intel Xeon).", "r²SCAN response to a field in VASP, with no result: 138 s on 16 vCPUs (AMD EPYC)."]}